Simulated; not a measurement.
{"series": "A molecule breaks one of a surface atom's bonds (the etchant: HF; the surface: amorphous Si₃N₄ with 4.3 NH₂ and 4.3 NH per nm²; the site: 3; the bond: to *N (a back bond); the atom's end groups: F; the atom's bonds to the solid: 3)", "what_changes": "the proton's relay", "about": "These values are gathered from the members' own records, and the series may have further members that aren't given here. A pair of members is compared in the methods that have both. The methods disagree on it if two put it in opposite orders, each by more than any stated margin, and it's otherwise too close to tell if one is within that margin. Signs are counted likewise. A percentage is null where the mean size is within the margin. Agreement between methods doesn't show that they're right.", "quantities": [{"quantity": "the barrier from the lowest earlier minimum on the surface to the saddle, in eV", "methods_and_checks": [{"for": ["HF", "NH₃", "a group of the surface", "none"], "about": "Plane-wave PAW DFT on slabs in VASP 6.6.1, with no zero-point terms. A learned potential proposed the structures, r²SCAN+rVV10 converged them, and any other method is a single point on those. Where 17 saddles from the same search were set against experiments, mostly for small molecules on silicon and metals, r²SCAN+rVV10's energy from the gas was off by 0.38 eV on average (70% of their mean size), and too low in 16. Against seven measured activation energies of eliminations from silanes, halodisilanes and germanes in the gas, r²SCAN+rVV10 with zero-point terms was off by 0.18 eV on average (8%), and missed our mark on the changes between like reactions (0.28 eV off, or about 100% of their mean size). On those molecules ωB97M-V (7%) and CCSD(T) (5%) met our marks. The highest step of one atom's removal didn't predict the measured activation energies of eight whole etches of Si and SiO₂, and missed our mark. Three of those, all by halogens or their atoms, had a stage for which no path to a stable product was found, and the other five were off by 0.8 eV on average (about 80%). These checks, and any counts of repeated searches, are from calculations in our DFT code, another code. The quickest 26 of 28 steps that were searched afresh in both codes had the same sort of outcome, though in one a search found only a part of the path. Their r²SCAN+rVV10 barriers and other energies differed by a mean 0.018 eV (under 2%), and by at most 0.05 eV but for two reaction energies (0.13 and 0.28 eV), whose searches probably found different products. The other 2 weren't compared. RPBE has no dispersion term, so can put a state that dispersion binds, as it does a large adsorbed molecule, far too high. The methods' agreement is therefore also counted without it."}, {"for": ["H₂O"], "about": "Plane-wave PAW DFT on slabs in VASP 6.6.1, with no zero-point terms. A learned potential proposed the structures, r²SCAN+rVV10 converged them, and any other method is a single point on those. Where 17 saddles from the same search were set against experiments, mostly for small molecules on silicon and metals, r²SCAN+rVV10's energy from the gas was off by 0.38 eV on average (70% of their mean size), and too low in 16. Against seven measured activation energies of eliminations from silanes, halodisilanes and germanes in the gas, r²SCAN+rVV10 with zero-point terms was off by 0.18 eV on average (8%), and missed our mark on the changes between like reactions (0.28 eV off, or about 100% of their mean size). On those molecules ωB97M-V (7%) and CCSD(T) (5%) met our marks. The highest step of one atom's removal didn't predict the measured activation energies of eight whole etches of Si and SiO₂, and missed our mark. Three of those, all by halogens or their atoms, had a stage for which no path to a stable product was found, and the other five were off by 0.8 eV on average (about 80%). These checks, and any counts of repeated searches, are from calculations in our DFT code, another code. The quickest 26 of 28 steps that were searched afresh in both codes had the same sort of outcome, though in one a search found only a part of the path. Their r²SCAN+rVV10 barriers and other energies differed by a mean 0.018 eV (under 2%), and by at most 0.05 eV but for two reaction energies (0.13 and 0.28 eV), whose searches probably found different products. The other 2 weren't compared. RPBE has no dispersion term, so can put a state that dispersion binds, as it does a large adsorbed molecule, far too high. The methods' agreement is therefore also counted without it. A value “on a cluster” is a hybrid's on the slab, corrected to the named method on a cluster that is cut from it, and so isn't independent of that hybrid's."}], "members": [{"member": "HF", "note": "Its own record lists a doubt. In its adsorbed complex a proton is shared or has passed to a base.", "r²SCAN+rVV10": 2.2, "HSE06-D3(BJ)": 2.31, "rev-vdW-DF2": 2.19, "RPBE": 2.17}, {"member": "H₂O", "note": "Its own record lists a doubt.", "r²SCAN+rVV10": 2.23, "CCSD(T) on a cluster": 2.36, "HSE06-D3(BJ)": 2.33, "rev-vdW-DF2": 2.17, "RPBE": 2.12, "ωB97M-V on a cluster": 2.25}, {"member": "NH₃", "note": "Its own record lists a doubt.", "r²SCAN+rVV10": 2.11, "HSE06-D3(BJ)": 2.27, "rev-vdW-DF2": 2.23, "RPBE": 2.45}, {"member": "a group of the surface", "note": "Only a later part of the step has a saddle. In its adsorbed complex a proton is shared or has passed to a base."}, {"member": "none", "note": "Its own record lists a doubt. In its adsorbed complex a proton is shared or has passed to a base.", "r²SCAN+rVV10": 2.02, "HSE06-D3(BJ)": 2.12, "rev-vdW-DF2": 1.97, "RPBE": 2.08}], "agreement": {"margin": 0.03, "all methods but RPBE and CCSD(T) on a cluster and ωB97M-V on a cluster": {"on_each_member's_sign": {"agree": 4, "disagree": 0}, "on_each_pair's_order": {"agree": 3, "disagree": 2, "too_close_to_tell": 1}}, "all methods": {"on_each_member's_sign": {"agree": 4, "disagree": 0}, "on_each_pair's_order": {"agree": 3, "disagree": 2, "too_close_to_tell": 1}}, "HSE06-D3(BJ) against r²SCAN+rVV10": {"on_each_member's_sign": {"agree": 4, "disagree": 0}, "on_each_pair's_order": {"agree": 5, "disagree": 0, "too_close_to_tell": 1}, "mean_difference": 0.118, "mean_absolute_difference_as_percent_of_the_mean_size": 5.5, "mean_absolute_difference_in_changes_between_members_as_percent_of_their_mean_size": 26.4}, "rev-vdW-DF2 against r²SCAN+rVV10": {"on_each_member's_sign": {"agree": 4, "disagree": 0}, "on_each_pair's_order": {"agree": 3, "disagree": 2, "too_close_to_tell": 1}, "mean_difference": 0.0, "mean_absolute_difference_as_percent_of_the_mean_size": 2.8, "mean_absolute_difference_in_changes_between_members_as_percent_of_their_mean_size": 80.6}, "RPBE against r²SCAN+rVV10": {"on_each_member's_sign": {"agree": 4, "disagree": 0}, "on_each_pair's_order": {"agree": 3, "disagree": 2, "too_close_to_tell": 1}, "mean_difference": 0.065, "mean_absolute_difference_as_percent_of_the_mean_size": 6.3, "mean_absolute_difference_in_changes_between_members_as_percent_of_their_mean_size": 200.0}}}, {"quantity": "the largest rise on the whole way from the reactants to the products, any desorption included, in eV", "methods_and_checks": [{"for": ["HF", "NH₃", "a group of the surface", "none"], "about": "Plane-wave PAW DFT on slabs in VASP 6.6.1, with no zero-point terms. A learned potential proposed the structures, r²SCAN+rVV10 converged them, and any other method is a single point on those. Where 17 saddles from the same search were set against experiments, mostly for small molecules on silicon and metals, r²SCAN+rVV10's energy from the gas was off by 0.38 eV on average (70% of their mean size), and too low in 16. Against seven measured activation energies of eliminations from silanes, halodisilanes and germanes in the gas, r²SCAN+rVV10 with zero-point terms was off by 0.18 eV on average (8%), and missed our mark on the changes between like reactions (0.28 eV off, or about 100% of their mean size). On those molecules ωB97M-V (7%) and CCSD(T) (5%) met our marks. The highest step of one atom's removal didn't predict the measured activation energies of eight whole etches of Si and SiO₂, and missed our mark. Three of those, all by halogens or their atoms, had a stage for which no path to a stable product was found, and the other five were off by 0.8 eV on average (about 80%). These checks, and any counts of repeated searches, are from calculations in our DFT code, another code. The quickest 26 of 28 steps that were searched afresh in both codes had the same sort of outcome, though in one a search found only a part of the path. Their r²SCAN+rVV10 barriers and other energies differed by a mean 0.018 eV (under 2%), and by at most 0.05 eV but for two reaction energies (0.13 and 0.28 eV), whose searches probably found different products. The other 2 weren't compared. RPBE has no dispersion term, so can put a state that dispersion binds, as it does a large adsorbed molecule, far too high. The methods' agreement is therefore also counted without it."}, {"for": ["H₂O"], "about": "Plane-wave PAW DFT on slabs in VASP 6.6.1, with no zero-point terms. A learned potential proposed the structures, r²SCAN+rVV10 converged them, and any other method is a single point on those. Where 17 saddles from the same search were set against experiments, mostly for small molecules on silicon and metals, r²SCAN+rVV10's energy from the gas was off by 0.38 eV on average (70% of their mean size), and too low in 16. Against seven measured activation energies of eliminations from silanes, halodisilanes and germanes in the gas, r²SCAN+rVV10 with zero-point terms was off by 0.18 eV on average (8%), and missed our mark on the changes between like reactions (0.28 eV off, or about 100% of their mean size). On those molecules ωB97M-V (7%) and CCSD(T) (5%) met our marks. The highest step of one atom's removal didn't predict the measured activation energies of eight whole etches of Si and SiO₂, and missed our mark. Three of those, all by halogens or their atoms, had a stage for which no path to a stable product was found, and the other five were off by 0.8 eV on average (about 80%). These checks, and any counts of repeated searches, are from calculations in our DFT code, another code. The quickest 26 of 28 steps that were searched afresh in both codes had the same sort of outcome, though in one a search found only a part of the path. Their r²SCAN+rVV10 barriers and other energies differed by a mean 0.018 eV (under 2%), and by at most 0.05 eV but for two reaction energies (0.13 and 0.28 eV), whose searches probably found different products. The other 2 weren't compared. RPBE has no dispersion term, so can put a state that dispersion binds, as it does a large adsorbed molecule, far too high. The methods' agreement is therefore also counted without it. A value “on a cluster” is a hybrid's on the slab, corrected to the named method on a cluster that is cut from it, and so isn't independent of that hybrid's."}], "members": [{"member": "HF", "note": "Its own record lists a doubt. In its adsorbed complex a proton is shared or has passed to a base.", "r²SCAN+rVV10": 2.2, "HSE06-D3(BJ)": 2.31, "rev-vdW-DF2": 2.19, "RPBE": 2.17}, {"member": "H₂O", "note": "Its own record lists a doubt.", "r²SCAN+rVV10": 2.23, "CCSD(T) on a cluster": 2.36, "HSE06-D3(BJ)": 2.33, "rev-vdW-DF2": 2.17, "RPBE": 2.12, "ωB97M-V on a cluster": 2.25}, {"member": "NH₃", "note": "Its own record lists a doubt.", "r²SCAN+rVV10": 2.11, "HSE06-D3(BJ)": 2.27, "rev-vdW-DF2": 2.23, "RPBE": 2.45}, {"member": "a group of the surface", "note": "Only a later part of the step has a saddle. In its adsorbed complex a proton is shared or has passed to a base."}, {"member": "none", "note": "Its own record lists a doubt. In its adsorbed complex a proton is shared or has passed to a base.", "r²SCAN+rVV10": 2.02, "HSE06-D3(BJ)": 2.12, "rev-vdW-DF2": 1.97, "RPBE": 2.08}], "agreement": {"margin": 0.03, "all methods but RPBE and CCSD(T) on a cluster and ωB97M-V on a cluster": {"on_each_member's_sign": {"agree": 4, "disagree": 0}, "on_each_pair's_order": {"agree": 3, "disagree": 2, "too_close_to_tell": 1}}, "all methods": {"on_each_member's_sign": {"agree": 4, "disagree": 0}, "on_each_pair's_order": {"agree": 3, "disagree": 2, "too_close_to_tell": 1}}, "HSE06-D3(BJ) against r²SCAN+rVV10": {"on_each_member's_sign": {"agree": 4, "disagree": 0}, "on_each_pair's_order": {"agree": 5, "disagree": 0, "too_close_to_tell": 1}, "mean_difference": 0.118, "mean_absolute_difference_as_percent_of_the_mean_size": 5.5, "mean_absolute_difference_in_changes_between_members_as_percent_of_their_mean_size": 26.4}, "rev-vdW-DF2 against r²SCAN+rVV10": {"on_each_member's_sign": {"agree": 4, "disagree": 0}, "on_each_pair's_order": {"agree": 3, "disagree": 2, "too_close_to_tell": 1}, "mean_difference": 0.0, "mean_absolute_difference_as_percent_of_the_mean_size": 2.8, "mean_absolute_difference_in_changes_between_members_as_percent_of_their_mean_size": 80.6}, "RPBE against r²SCAN+rVV10": {"on_each_member's_sign": {"agree": 4, "disagree": 0}, "on_each_pair's_order": {"agree": 3, "disagree": 2, "too_close_to_tell": 1}, "mean_difference": 0.065, "mean_absolute_difference_as_percent_of_the_mean_size": 6.3, "mean_absolute_difference_in_changes_between_members_as_percent_of_their_mean_size": 200.0}}}, {"quantity": "the saddle's energy from the gas, in eV", "methods_and_checks": [{"for": ["HF", "NH₃", "a group of the surface", "none"], "about": "Plane-wave PAW DFT on slabs in VASP 6.6.1, with no zero-point terms. A learned potential proposed the structures, r²SCAN+rVV10 converged them, and any other method is a single point on those. Where 17 saddles from the same search were set against experiments, mostly for small molecules on silicon and metals, r²SCAN+rVV10's energy from the gas was off by 0.38 eV on average (70% of their mean size), and too low in 16. Against seven measured activation energies of eliminations from silanes, halodisilanes and germanes in the gas, r²SCAN+rVV10 with zero-point terms was off by 0.18 eV on average (8%), and missed our mark on the changes between like reactions (0.28 eV off, or about 100% of their mean size). On those molecules ωB97M-V (7%) and CCSD(T) (5%) met our marks. The highest step of one atom's removal didn't predict the measured activation energies of eight whole etches of Si and SiO₂, and missed our mark. Three of those, all by halogens or their atoms, had a stage for which no path to a stable product was found, and the other five were off by 0.8 eV on average (about 80%). These checks, and any counts of repeated searches, are from calculations in our DFT code, another code. The quickest 26 of 28 steps that were searched afresh in both codes had the same sort of outcome, though in one a search found only a part of the path. Their r²SCAN+rVV10 barriers and other energies differed by a mean 0.018 eV (under 2%), and by at most 0.05 eV but for two reaction energies (0.13 and 0.28 eV), whose searches probably found different products. The other 2 weren't compared. RPBE has no dispersion term, so can put a state that dispersion binds, as it does a large adsorbed molecule, far too high. The methods' agreement is therefore also counted without it."}, {"for": ["H₂O"], "about": "Plane-wave PAW DFT on slabs in VASP 6.6.1, with no zero-point terms. A learned potential proposed the structures, r²SCAN+rVV10 converged them, and any other method is a single point on those. Where 17 saddles from the same search were set against experiments, mostly for small molecules on silicon and metals, r²SCAN+rVV10's energy from the gas was off by 0.38 eV on average (70% of their mean size), and too low in 16. Against seven measured activation energies of eliminations from silanes, halodisilanes and germanes in the gas, r²SCAN+rVV10 with zero-point terms was off by 0.18 eV on average (8%), and missed our mark on the changes between like reactions (0.28 eV off, or about 100% of their mean size). On those molecules ωB97M-V (7%) and CCSD(T) (5%) met our marks. The highest step of one atom's removal didn't predict the measured activation energies of eight whole etches of Si and SiO₂, and missed our mark. Three of those, all by halogens or their atoms, had a stage for which no path to a stable product was found, and the other five were off by 0.8 eV on average (about 80%). These checks, and any counts of repeated searches, are from calculations in our DFT code, another code. The quickest 26 of 28 steps that were searched afresh in both codes had the same sort of outcome, though in one a search found only a part of the path. Their r²SCAN+rVV10 barriers and other energies differed by a mean 0.018 eV (under 2%), and by at most 0.05 eV but for two reaction energies (0.13 and 0.28 eV), whose searches probably found different products. The other 2 weren't compared. RPBE has no dispersion term, so can put a state that dispersion binds, as it does a large adsorbed molecule, far too high. The methods' agreement is therefore also counted without it. A value “on a cluster” is a hybrid's on the slab, corrected to the named method on a cluster that is cut from it, and so isn't independent of that hybrid's."}], "members": [{"member": "HF", "note": "Its own record lists a doubt. In its adsorbed complex a proton is shared or has passed to a base.", "r²SCAN+rVV10": 0.37, "HSE06-D3(BJ)": 0.63, "rev-vdW-DF2": 0.44, "RPBE": 1.16}, {"member": "H₂O", "note": "Its own record lists a doubt.", "r²SCAN+rVV10": 0.6, "CCSD(T) on a cluster": 0.95, "HSE06-D3(BJ)": 0.82, "rev-vdW-DF2": 0.64, "RPBE": 1.37, "ωB97M-V on a cluster": 0.8}, {"member": "NH₃", "note": "Its own record lists a doubt.", "r²SCAN+rVV10": 0.62, "HSE06-D3(BJ)": 0.84, "rev-vdW-DF2": 0.83, "RPBE": 1.84}, {"member": "a group of the surface", "note": "Only a later part of the step has a saddle. In its adsorbed complex a proton is shared or has passed to a base."}, {"member": "none", "note": "Its own record lists a doubt. In its adsorbed complex a proton is shared or has passed to a base.", "r²SCAN+rVV10": 1.13, "HSE06-D3(BJ)": 1.32, "rev-vdW-DF2": 1.11, "RPBE": 1.6}], "agreement": {"margin": 0.03, "all methods but RPBE and CCSD(T) on a cluster and ωB97M-V on a cluster": {"on_each_member's_sign": {"agree": 4, "disagree": 0}, "on_each_pair's_order": {"agree": 5, "disagree": 0, "too_close_to_tell": 1}}, "all methods": {"on_each_member's_sign": {"agree": 4, "disagree": 0}, "on_each_pair's_order": {"agree": 4, "disagree": 1, "too_close_to_tell": 1}}, "HSE06-D3(BJ) against r²SCAN+rVV10": {"on_each_member's_sign": {"agree": 4, "disagree": 0}, "on_each_pair's_order": {"agree": 5, "disagree": 0, "too_close_to_tell": 1}, "mean_difference": 0.223, "mean_absolute_difference_as_percent_of_the_mean_size": 32.7, "mean_absolute_difference_in_changes_between_members_as_percent_of_their_mean_size": 9.1}, "rev-vdW-DF2 against r²SCAN+rVV10": {"on_each_member's_sign": {"agree": 4, "disagree": 0}, "on_each_pair's_order": {"agree": 5, "disagree": 0, "too_close_to_tell": 1}, "mean_difference": 0.075, "mean_absolute_difference_as_percent_of_the_mean_size": 12.5, "mean_absolute_difference_in_changes_between_members_as_percent_of_their_mean_size": 31.3}, "RPBE against r²SCAN+rVV10": {"on_each_member's_sign": {"agree": 4, "disagree": 0}, "on_each_pair's_order": {"agree": 4, "disagree": 1, "too_close_to_tell": 1}, "mean_difference": 0.813, "mean_absolute_difference_as_percent_of_the_mean_size": 119.5, "mean_absolute_difference_in_changes_between_members_as_percent_of_their_mean_size": 98.7}}}, {"quantity": "the adsorption energy, in eV", "methods_and_checks": [{"for": ["HF", "NH₃", "a group of the surface", "none"], "about": "Plane-wave PAW DFT on slabs in VASP 6.6.1, with no zero-point terms. A learned potential proposed the structures, r²SCAN+rVV10 converged them, and any other method is a single point on those. Where 17 saddles from the same search were set against experiments, mostly for small molecules on silicon and metals, r²SCAN+rVV10's energy from the gas was off by 0.38 eV on average (70% of their mean size), and too low in 16. Against seven measured activation energies of eliminations from silanes, halodisilanes and germanes in the gas, r²SCAN+rVV10 with zero-point terms was off by 0.18 eV on average (8%), and missed our mark on the changes between like reactions (0.28 eV off, or about 100% of their mean size). On those molecules ωB97M-V (7%) and CCSD(T) (5%) met our marks. The highest step of one atom's removal didn't predict the measured activation energies of eight whole etches of Si and SiO₂, and missed our mark. Three of those, all by halogens or their atoms, had a stage for which no path to a stable product was found, and the other five were off by 0.8 eV on average (about 80%). These checks, and any counts of repeated searches, are from calculations in our DFT code, another code. The quickest 26 of 28 steps that were searched afresh in both codes had the same sort of outcome, though in one a search found only a part of the path. Their r²SCAN+rVV10 barriers and other energies differed by a mean 0.018 eV (under 2%), and by at most 0.05 eV but for two reaction energies (0.13 and 0.28 eV), whose searches probably found different products. The other 2 weren't compared. RPBE has no dispersion term, so can put a state that dispersion binds, as it does a large adsorbed molecule, far too high. The methods' agreement is therefore also counted without it."}, {"for": ["H₂O"], "about": "Plane-wave PAW DFT on slabs in VASP 6.6.1, with no zero-point terms. A learned potential proposed the structures, r²SCAN+rVV10 converged them, and any other method is a single point on those. Where 17 saddles from the same search were set against experiments, mostly for small molecules on silicon and metals, r²SCAN+rVV10's energy from the gas was off by 0.38 eV on average (70% of their mean size), and too low in 16. Against seven measured activation energies of eliminations from silanes, halodisilanes and germanes in the gas, r²SCAN+rVV10 with zero-point terms was off by 0.18 eV on average (8%), and missed our mark on the changes between like reactions (0.28 eV off, or about 100% of their mean size). On those molecules ωB97M-V (7%) and CCSD(T) (5%) met our marks. The highest step of one atom's removal didn't predict the measured activation energies of eight whole etches of Si and SiO₂, and missed our mark. Three of those, all by halogens or their atoms, had a stage for which no path to a stable product was found, and the other five were off by 0.8 eV on average (about 80%). These checks, and any counts of repeated searches, are from calculations in our DFT code, another code. The quickest 26 of 28 steps that were searched afresh in both codes had the same sort of outcome, though in one a search found only a part of the path. Their r²SCAN+rVV10 barriers and other energies differed by a mean 0.018 eV (under 2%), and by at most 0.05 eV but for two reaction energies (0.13 and 0.28 eV), whose searches probably found different products. The other 2 weren't compared. RPBE has no dispersion term, so can put a state that dispersion binds, as it does a large adsorbed molecule, far too high. The methods' agreement is therefore also counted without it. A value “on a cluster” is a hybrid's on the slab, corrected to the named method on a cluster that is cut from it, and so isn't independent of that hybrid's."}], "members": [{"member": "HF", "note": "Its own record lists a doubt. In its adsorbed complex a proton is shared or has passed to a base.", "r²SCAN+rVV10": -1.83, "HSE06-D3(BJ)": -1.68, "rev-vdW-DF2": -1.75, "RPBE": -1.01}, {"member": "H₂O", "note": "Its own record lists a doubt.", "r²SCAN+rVV10": -1.63, "CCSD(T) on a cluster": -1.41, "HSE06-D3(BJ)": -1.51, "rev-vdW-DF2": -1.53, "RPBE": -0.75, "ωB97M-V on a cluster": -1.45}, {"member": "NH₃", "note": "Its own record lists a doubt.", "r²SCAN+rVV10": -1.49, "HSE06-D3(BJ)": -1.42, "rev-vdW-DF2": -1.39, "RPBE": -0.61}, {"member": "a group of the surface", "note": "Its own record lists a doubt. Its path starts with one bond already parted, for which no saddle was located. In its adsorbed complex a proton is shared or has passed to a base.", "r²SCAN+rVV10": -0.89, "HSE06-D3(BJ)": -0.8, "rev-vdW-DF2": -0.86, "RPBE": -0.48}, {"member": "none", "note": "Its own record lists a doubt. In its adsorbed complex a proton is shared or has passed to a base.", "r²SCAN+rVV10": -0.89, "HSE06-D3(BJ)": -0.8, "rev-vdW-DF2": -0.86, "RPBE": -0.48}], "agreement": {"margin": 0.03, "all methods but RPBE and CCSD(T) on a cluster and ωB97M-V on a cluster": {"on_each_member's_sign": {"agree": 5, "disagree": 0}, "on_each_pair's_order": {"agree": 9, "disagree": 0, "too_close_to_tell": 1}}, "all methods": {"on_each_member's_sign": {"agree": 5, "disagree": 0}, "on_each_pair's_order": {"agree": 9, "disagree": 0, "too_close_to_tell": 1}}, "HSE06-D3(BJ) against r²SCAN+rVV10": {"on_each_member's_sign": {"agree": 5, "disagree": 0}, "on_each_pair's_order": {"agree": 9, "disagree": 0, "too_close_to_tell": 1}, "mean_difference": 0.104, "mean_absolute_difference_as_percent_of_the_mean_size": 7.7, "mean_absolute_difference_in_changes_between_members_as_percent_of_their_mean_size": 7.3}, "rev-vdW-DF2 against r²SCAN+rVV10": {"on_each_member's_sign": {"agree": 5, "disagree": 0}, "on_each_pair's_order": {"agree": 9, "disagree": 0, "too_close_to_tell": 1}, "mean_difference": 0.068, "mean_absolute_difference_as_percent_of_the_mean_size": 5.1, "mean_absolute_difference_in_changes_between_members_as_percent_of_their_mean_size": 8.0}, "RPBE against r²SCAN+rVV10": {"on_each_member's_sign": {"agree": 5, "disagree": 0}, "on_each_pair's_order": {"agree": 9, "disagree": 0, "too_close_to_tell": 1}, "mean_difference": 0.68, "mean_absolute_difference_as_percent_of_the_mean_size": 50.5, "mean_absolute_difference_in_changes_between_members_as_percent_of_their_mean_size": 53.8}}}, {"quantity": "the reaction energy, in eV", "methods_and_checks": [{"for": ["HF", "NH₃", "a group of the surface", "none"], "about": "Plane-wave PAW DFT on slabs in VASP 6.6.1, with no zero-point terms. A learned potential proposed the structures, r²SCAN+rVV10 converged them, and any other method is a single point on those. Where 17 saddles from the same search were set against experiments, mostly for small molecules on silicon and metals, r²SCAN+rVV10's energy from the gas was off by 0.38 eV on average (70% of their mean size), and too low in 16. Against seven measured activation energies of eliminations from silanes, halodisilanes and germanes in the gas, r²SCAN+rVV10 with zero-point terms was off by 0.18 eV on average (8%), and missed our mark on the changes between like reactions (0.28 eV off, or about 100% of their mean size). On those molecules ωB97M-V (7%) and CCSD(T) (5%) met our marks. The highest step of one atom's removal didn't predict the measured activation energies of eight whole etches of Si and SiO₂, and missed our mark. Three of those, all by halogens or their atoms, had a stage for which no path to a stable product was found, and the other five were off by 0.8 eV on average (about 80%). These checks, and any counts of repeated searches, are from calculations in our DFT code, another code. The quickest 26 of 28 steps that were searched afresh in both codes had the same sort of outcome, though in one a search found only a part of the path. Their r²SCAN+rVV10 barriers and other energies differed by a mean 0.018 eV (under 2%), and by at most 0.05 eV but for two reaction energies (0.13 and 0.28 eV), whose searches probably found different products. The other 2 weren't compared. RPBE has no dispersion term, so can put a state that dispersion binds, as it does a large adsorbed molecule, far too high. The methods' agreement is therefore also counted without it. A relay comes back unchanged, so it can't change this energy. Any differences here only show which forms of the surface and the product each case's search found."}, {"for": ["H₂O"], "about": "Plane-wave PAW DFT on slabs in VASP 6.6.1, with no zero-point terms. A learned potential proposed the structures, r²SCAN+rVV10 converged them, and any other method is a single point on those. Where 17 saddles from the same search were set against experiments, mostly for small molecules on silicon and metals, r²SCAN+rVV10's energy from the gas was off by 0.38 eV on average (70% of their mean size), and too low in 16. Against seven measured activation energies of eliminations from silanes, halodisilanes and germanes in the gas, r²SCAN+rVV10 with zero-point terms was off by 0.18 eV on average (8%), and missed our mark on the changes between like reactions (0.28 eV off, or about 100% of their mean size). On those molecules ωB97M-V (7%) and CCSD(T) (5%) met our marks. The highest step of one atom's removal didn't predict the measured activation energies of eight whole etches of Si and SiO₂, and missed our mark. Three of those, all by halogens or their atoms, had a stage for which no path to a stable product was found, and the other five were off by 0.8 eV on average (about 80%). These checks, and any counts of repeated searches, are from calculations in our DFT code, another code. The quickest 26 of 28 steps that were searched afresh in both codes had the same sort of outcome, though in one a search found only a part of the path. Their r²SCAN+rVV10 barriers and other energies differed by a mean 0.018 eV (under 2%), and by at most 0.05 eV but for two reaction energies (0.13 and 0.28 eV), whose searches probably found different products. The other 2 weren't compared. RPBE has no dispersion term, so can put a state that dispersion binds, as it does a large adsorbed molecule, far too high. The methods' agreement is therefore also counted without it. A value “on a cluster” is a hybrid's on the slab, corrected to the named method on a cluster that is cut from it, and so isn't independent of that hybrid's. A relay comes back unchanged, so it can't change this energy. Any differences here only show which forms of the surface and the product each case's search found."}], "members": [{"member": "HF", "note": "Its own record lists a doubt. In its adsorbed complex a proton is shared or has passed to a base.", "r²SCAN+rVV10": -1.23, "HSE06-D3(BJ)": -1.06, "rev-vdW-DF2": -1.03, "RPBE": -0.6}, {"member": "H₂O", "note": "Its own record lists a doubt.", "r²SCAN+rVV10": -1.23, "CCSD(T) on a cluster": -1.09, "HSE06-D3(BJ)": -1.06, "rev-vdW-DF2": -1.03, "RPBE": -0.6, "ωB97M-V on a cluster": -1.14}, {"member": "NH₃", "note": "Its own record lists a doubt.", "r²SCAN+rVV10": -1.23, "HSE06-D3(BJ)": -1.06, "rev-vdW-DF2": -1.03, "RPBE": -0.6}, {"member": "a group of the surface", "note": "Its own record lists a doubt. In its adsorbed complex a proton is shared or has passed to a base.", "r²SCAN+rVV10": -1.23, "HSE06-D3(BJ)": -1.06, "rev-vdW-DF2": -1.04, "RPBE": -0.6}, {"member": "none", "note": "Its own record lists a doubt. In its adsorbed complex a proton is shared or has passed to a base. It's to the lowest product found, which is at another bond or site than the path. The path's own is +0.38 eV in r²SCAN+rVV10.", "r²SCAN+rVV10": -1.25, "HSE06-D3(BJ)": -1.06, "rev-vdW-DF2": -1.03, "RPBE": -0.58}], "agreement": {"margin": 0.03, "all methods but RPBE and CCSD(T) on a cluster and ωB97M-V on a cluster": {"on_each_member's_sign": {"agree": 5, "disagree": 0}, "on_each_pair's_order": {"agree": 0, "disagree": 0, "too_close_to_tell": 10}}, "all methods": {"on_each_member's_sign": {"agree": 5, "disagree": 0}, "on_each_pair's_order": {"agree": 0, "disagree": 0, "too_close_to_tell": 10}}, "HSE06-D3(BJ) against r²SCAN+rVV10": {"on_each_member's_sign": {"agree": 5, "disagree": 0}, "on_each_pair's_order": {"agree": 0, "disagree": 0, "too_close_to_tell": 10}, "mean_difference": 0.174, "mean_absolute_difference_as_percent_of_the_mean_size": 14.1, "mean_absolute_difference_in_changes_between_members_as_percent_of_their_mean_size": null}, "rev-vdW-DF2 against r²SCAN+rVV10": {"on_each_member's_sign": {"agree": 5, "disagree": 0}, "on_each_pair's_order": {"agree": 0, "disagree": 0, "too_close_to_tell": 10}, "mean_difference": 0.202, "mean_absolute_difference_as_percent_of_the_mean_size": 16.4, "mean_absolute_difference_in_changes_between_members_as_percent_of_their_mean_size": null}, "RPBE against r²SCAN+rVV10": {"on_each_member's_sign": {"agree": 5, "disagree": 0}, "on_each_pair's_order": {"agree": 0, "disagree": 0, "too_close_to_tell": 10}, "mean_difference": 0.638, "mean_absolute_difference_as_percent_of_the_mean_size": 51.7, "mean_absolute_difference_in_changes_between_members_as_percent_of_their_mean_size": null}}}]}